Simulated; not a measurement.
{"formula": "Ba2MnZrS5", "space_group": "Cmc2_1", "property": "orbital make-up of the electronic states", "method": {"name": "r²SCAN+rVV10, with Löwdin's projections of the states", "program": "our DFT code", "known_error": "In our tests on 61 crystals, our DFT code and VASP agreed within 0.05 eV on a centre and 1 point on a share nine times in ten, but another choice of orbitals often changes a share by 10 to 60% of itself, and typically moves a centre by 0.1 eV, or by 0.3 for an early metal's d and 0.7 for a metal's p."}, "notes": ["Our DFT code projects the states on free atoms' orbitals, made orthogonal by Löwdin's method, and our own script averages over energy, so counts and shares are approximate.", "A shell's centre is the mean energy of the middle 80% of its filled states, over all its element's atoms, and its marks are the means around their 10% and 90% points. Its count includes its share of the bonds, so a formally empty shell has one too.", "Energies are from the valence-band top, and states are counted down to −12 eV, or −17 for Ba 5p, Zr 4d and S 3p. A shell may have gaps between its marks, so its centre is a mean and needn't be a level. Weight in a distant band can pull a mark far out, and the centre too.", "The shares of the highest filled and the lowest empty state are means over any states that are degenerate with them. Those within 0.3 eV can differ, since a flatter band nearby can outweigh that state.", "The rest of the states lies in shells that aren't named, such as most elements' outer s, or in no orbital, as between the atoms. Most metals' empty p shells aren't projected on, so their neighbours' counts and shares take in part of that weight.", "The empty d shell of Ba is projected on for the shares, and not for the counts.", "The d shell of Ba is wide enough to take in part of the neighbours' states, so its weight in the filled states can be too high.", "These states are calculated without spin–orbit coupling, which would split Ba 5p.", "The remaining notes are on the crystal's structure and ground state.", "Without a U, the gap in r²SCAN+rVV10 of a compound with moments on an open d shell can be several times too narrow.", "r²SCAN+rVV10 can choose the wrong magnetic order, or give one to a crystal that really has none."], "values": {"filled_shells": {"Ba 5p": {"electrons_per_atom": 6.0, "centre_eV": -12.15, "lower_mark_eV": -13.1, "upper_mark_eV": -10.9}, "Mn 3d": {"electrons_per_atom": 5.3, "centre_eV": -2.17, "lower_mark_eV": -3.6, "upper_mark_eV": -0.2}, "Zr 4d": {"electrons_per_atom": 2.6, "centre_eV": null, "lower_mark_eV": null, "upper_mark_eV": -1.6}, "S 3p": {"electrons_per_atom": 5.1, "centre_eV": -2.27, "lower_mark_eV": -3.9, "upper_mark_eV": -0.7}}, "shares_within_0.3_eV_of_the_valence_band_top_percent": {"S 3p": 58, "Mn 3d": 31, "Ba 5d": 4, "Zr 4d": 3, "the rest": 4}, "shares_within_0.3_eV_of_the_conduction_band_bottom_percent": {"Zr 4d": 66, "Ba 5d": 12, "S 3p": 10, "Mn 3d": 2, "the rest": 10}, "shares_of_the_highest_filled_state_percent": {"S 3p": 63, "Mn 3d": 27, "Zr 4d": 4, "Ba 5d": 1, "the rest": 4}, "shares_of_the_lowest_empty_state_percent": {"Zr 4d": 63, "Ba 5d": 17, "S 3p": 8, "Mn 3d": 2, "the rest": 10}}, "structure": {"cell": {"a": 4.003, "b": 17.737, "c": 12.677}, "sites": [["Ba", "4a", 0, 0.1101, 0], ["Ba", "4a", 0, 0.1279, 0.3745], ["Mn", "4a", 0, 0.4409, 0.2395], ["Zr", "4a", 0, 0.2081, 0.6681], ["S", "4a", 0, 0.0614, 0.6382], ["S", "4a", 0, 0.2867, 0.0357], ["S", "4a", 0, 0.3079, 0.3062], ["S", "4a", 0, 0.3472, 0.6835], ["S", "4a", 0, 0.5004, 0.4025]], "relaxed_in": "r²SCAN+rVV10", "starting_structure": "a calculated one from the Alexandria database"}, "ground_state": {"method": "r²SCAN+rVV10", "program": "our DFT code", "energy_above_hull_meV_per_atom": 30, "magnetic_order": "antiferromagnetic"}, "notes_on_the_results": {"notes": ["Part of Zr 4d lies far down, among the s bands, which pull its lower mark down to −10.0 eV, and can pull its centre too, which comes out at −3.51 eV, so neither is given as a value.", "The highest energy at which Ba 5p holds most of the states is −11.46 eV, with no empty range between that and the next filled states."]}, "run_times": {"this_property": ["Our DFT code, r²SCAN+rVV10 single point with density of states, 2 runs (36 atoms, 48 k-points, 245-point k-mesh for the density of states, spin-polarised): 7.4 to 9.2 min each on 16 vCPUs (AMD EPYC).", "Of these, the runs added for the analysis of the shells (methods run: r²SCAN+rVV10) used 2.0 vCPU-hours.", "Of these, the runs added for the analysis of the band edges (methods run: r²SCAN+rVV10) used 2.5 vCPU-hours.", "A calculation may also rest on runs that weren't added for it."]}}